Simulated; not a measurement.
{"formula": "TlMo6O17", "space_group": "P-3m1", "property": "magnetic moments under pressure", "method": {"name": "r²SCAN+U (U = 2.7 eV on Mo), from cells of slightly less and more volume with the shape and atoms relaxed, at 0 K", "program": "dft", "known_error": "In our tests of r²SCAN on three strongly magnetic metals, the net moment's fall with pressure was within 12% of the measured one in two of them, but three times too small in YFe₂, and in 29 crystals whose d ln m/d ln V was 1 or more, another meta-GGA found no magnetic order in half, and typically differed by a factor of two in the rest."}, "notes": ["The values leave out spin–orbit coupling.", "The remaining notes are on the crystal's structure and ground state.", "r²SCAN+U can choose the wrong magnetic order, or give one to a crystal that really has none.", "A U can give moments to a compound with one d electron that really has none, as it does the metal SrVO₃, and VO₂, whose ions really pair."], "caution": "The crystal's structure or ground state is in some doubt; see the notes after the results.", "structure": {"cell": {"a": 5.559, "c": 14.046}, "sites": [["Tl", "1a", 0, 0, 0], ["Mo", "2c", 0, 0, 0.2861], ["Mo", "2d", "1/3", "2/3", 0.1409], ["Mo", "2d", "1/3", "2/3", 0.5687], ["O", "2d", "1/3", "2/3", 0.018], ["O", "3f", 0.5, 0, 0.5], ["O", "6i", 0.1588, 0.8412, 0.1817], ["O", "6i", 0.1631, 0.8369, 0.6551]], "relaxed_in": "r²SCAN+U (U = 2.7 eV on Mo)", "starting_structure": "a calculated one from the Materials Project"}, "values": {"log_moment_slope_with_log_volume": 1.19, "hydrostatic_bulk_modulus_GPa": 56.4}, "ground_state": {"method": "r²SCAN+U", "program": "dft", "energy_above_hull_meV_per_atom": 13, "magnetic_order": "antiferromagnetic"}, "notes_on_the_results": {"notes": ["With 2% less and more volume (steps of 0.02 in ln V), and the shape and atoms relaxed, in the same magnetic order, the pressure changes by +1.28 and −0.97 GPa, which is a bulk modulus of 56.4 GPa. Each 1% of volume changes a by 0.13% and c by 0.74%.", "The integral of the spin density's size, which is 0.11 μB per atom, changes by −2.62% when squeezed and by +2.13% when stretched, so d ln m/d ln V is 1.19.", "The remaining notes are on the crystal's structure and ground state.", "In its magnetic order, a distortion shifts atoms by up to 0.01 Å, which is averaged out in the structure that is given.", "The ground state's Fermi level lies about 0.9 eV above a gap of about 1.3 eV, with 6 electrons between them for every 48 atoms.", "The crystal comes out as a metal with its U, which suits insulators: a U favours moments, and an order of charges or orbitals that would open a gap can be missed."]}, "run_times": {"this_property": ["r²SCAN+U relaxation in a fixed cell, 9 runs (48 atoms, 126 k-points, spin-polarised): from 70 s (1 step) to 6.9 min (6 steps) on 16 vCPUs (Intel Xeon), summing to 38 min."]}}